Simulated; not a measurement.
{"formula": "AlSbTe3", "space_group": "P2_1/m", "property": "Bader charges", "method": {"name": "r²SCAN+rVV10, with Bader's analysis of the density", "program": "our DFT code", "known_error": "In our tests on over 100 crystals, our DFT code's and VASP's mean charges of an element differed by 0.01 e in the median, and by about 0.3 e at most, in perchlorates, where our DFT code's match a calculation with all the electrons."}, "notes": ["Sites are numbered by element in the order of the structure's list, and are given only where an element's atoms differ by 0.05 e or more.", "A Bader charge is not an oxidation state: in a salt it's usually smaller, and in an alloy it also counts how the atoms share the space.", "Our own script averages the atoms' charges, and gives any maximum of the density on a bond between two like atoms of a non-metal or metalloid to those atoms.", "The values leave out spin–orbit coupling.", "The remaining notes are on the crystal's structure and ground state.", "Without spin–orbit coupling, a narrow gap in r²SCAN+rVV10 of a compound of Sb, Te, Hg or Tl can be too wide as well as too narrow."], "structure": {"cell": {"a": 8.065, "b": 4.054, "c": 10.854, "beta": 92.08}, "sites": [["Al", "2e", 0.046, 0.25, 0.3838], ["Sb", "2e", 0.2884, 0.25, 0.9284], ["Te", "2e", 0.4933, 0.25, 0.1766], ["Te", "2e", 0.7756, 0.25, 0.521], ["Te", "2e", 0.9976, 0.25, 0.1515]], "relaxed_in": "r²SCAN+rVV10", "starting_structure": "a calculated one from the Alexandria database"}, "values": {"mean_charges_e": {"Al": 1.97, "Sb": 0.65, "Te": -0.87}, "charges_of_unlike_sites_e": {"Te1": -0.39, "Te2": -1.34, "Te3": -0.89}, "mean_basin_volumes_Å3": {"Al": 8.6, "Sb": 27.8, "Te": 46.8}}, "ground_state": {"method": "r²SCAN+rVV10", "program": "our DFT code", "energy_above_hull_meV_per_atom": 113, "magnetic_order": "none"}, "notes_on_the_results": {"notes": ["The remaining notes are on the crystal's structure and ground state.", "Spin–orbit coupling takes the ground state's density of states at the Fermi level from 0.00 to 0.05 per eV per atom."]}, "run_times": {"this_property": ["Our DFT code, r²SCAN+rVV10 single point with Bader charges (10 atoms, 120 k-points): 12 s on 16 vCPUs (AMD EPYC)."]}}